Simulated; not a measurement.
{"formula": "PrYb3S6", "space_group": "P2_1/m", "property": "a calculation that gave no result", "of": {"calculation": "relaxation and ground state"}, "method": {"name": "r²SCAN+rVV10", "program": "dft"}, "structure": {"cell": {"a": 11.212, "b": 4.163, "c": 11.302, "beta": 103.85}, "sites": [["Pr", "2e", 0.1808, 0.25, 0.0361], ["Yb", "2e", 0.0375, 0.25, 0.7003], ["Yb", "2e", 0.3423, 0.25, 0.4473], ["Yb", "2e", 0.5769, 0.25, 0.1793], ["S", "2e", 0.0832, 0.25, 0.4632], ["S", "2e", 0.2757, 0.25, 0.8241], ["S", "2e", 0.574, 0.25, 0.4086], ["S", "2e", 0.6235, 0.25, 0.8857], ["S", "2e", 0.7404, 0.25, 0.7626], ["S", "2e", 0.958, 0.25, 0.117]], "relaxed_in": null, "starting_structure": "a calculated one from the Materials Project"}, "notes_on_the_results": {"notes": ["It was stopped before it finished."]}, "run_times": {"relaxation_and_ground_state": ["The learned potential PET-OMat, first guess at the structure, which DFT may not use (20 atoms): 10 s on 4 vCPUs (Intel Xeon).", "r²SCAN+rVV10 single point, 53 runs: from 57 s (20 atoms, 84 k-points, light settings) to 1.8 h (40 atoms, 45 k-points, spin-polarised, light settings) on 16 vCPUs (AMD EPYC), summing to 16 h.", "r²SCAN+rVV10 single point, 13 runs (40 atoms, spin-polarised): from 20 min (42 k-points, light settings) to 1.8 h (108 k-points) on 32 vCPUs, summing to 9.8 h.", "r²SCAN+rVV10 relaxation, 3 runs (20 atoms, spin-polarised): from 8.2 min (40 k-points, 2 steps) to 21 min (90 k-points, 7 steps) on 16 vCPUs (AMD EPYC), summing to 42 min.", "r²SCAN+rVV10 relaxation, 2 runs (40 atoms, 45 k-points, spin-polarised, 4 steps): 42 min to 1.8 h each on 32 vCPUs (AMD EPYC).", "r²SCAN+rVV10 single point, with its SCF unconverged, 8 runs (40 atoms, spin-polarised): from 7.1 min (45 k-points, light settings) to 43 min (108 k-points) on 16 vCPUs (AMD EPYC), summing to 2.3 h.", "r²SCAN+rVV10 relaxation, with its SCF unconverged, 2 runs (40 atoms, 45 k-points, spin-polarised): 9.6 to 9.8 min each on 16 vCPUs (AMD EPYC).", "r²SCAN+rVV10 single point with band energies, with its SCF unconverged, 2 runs (40 atoms, 108 k-points, bands at 92 k-points, spin-polarised): 37 min each on 16 vCPUs (AMD EPYC).", "r²SCAN+rVV10 single point with band energies (40 atoms, 108 k-points, bands at 92 k-points, spin-polarised): 19 min on 32 vCPUs (AMD EPYC).", "Together these used 740 vCPU-hours."]}}